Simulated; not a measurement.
{"formula": "Ag3Hf2F14", "space_group": "P-1", "property": "orbital make-up of the electronic states", "method": {"name": "r²SCAN, with Löwdin's projections of the states", "program": "our DFT code", "known_error": "In our tests on 61 crystals, our DFT code and VASP agreed within 0.05 eV on a centre and 1 point on a share nine times in ten, but another choice of orbitals often changes a share by 10 to 60% of itself, and typically moves a centre by 0.1 eV, or by 0.3 for an early metal's d and 0.7 for a metal's p."}, "notes": ["Our DFT code projects the states on free atoms' orbitals, made orthogonal by Löwdin's method, and our own script averages over energy, so counts and shares are approximate.", "A shell's centre is the mean energy of the middle 80% of its filled states, over all its element's atoms, and its marks are the means around their 10% and 90% points. Its count includes its share of the bonds, so a formally empty shell has one too.", "What a shell has below the lowest energy that is counted, as in the 2s bands of N, O and F, is left out, so its count can be short.", "Energies are from the valence-band top, and states are counted down to −12 eV. A shell may have gaps between its marks, so its centre is a mean and needn't be a level. Weight in a distant band can pull a mark far out, and the centre too.", "The shares of the highest filled and the lowest empty state are means over any states that are degenerate with them. Those within 0.3 eV can differ, since a flatter band nearby can outweigh that state.", "The rest of the states lies in shells that aren't named, such as most elements' outer s, or in no orbital, as between the atoms. Most metals' empty p shells aren't projected on, so their neighbours' counts and shares take in part of that weight.", "These states are calculated without spin–orbit coupling, which would split Hf 5d.", "The remaining notes are on the crystal's structure and ground state.", "r²SCAN can choose the wrong magnetic order, or give one to a crystal that really has none."], "caution": "The crystal's structure or ground state is in some doubt; see the notes after the results.", "values": {"filled_shells": {"Ag 4d": {"electrons_per_atom": 9.3, "centre_eV": -2.08, "lower_mark_eV": -4.8, "upper_mark_eV": -0.5}, "Hf 5d": {"electrons_per_atom": 1.4, "centre_eV": -4.17, "lower_mark_eV": -5.5, "upper_mark_eV": -2.4}, "F 2p": {"electrons_per_atom": 5.6, "centre_eV": -3.16, "lower_mark_eV": -5.1, "upper_mark_eV": -1.5}}, "shares_within_0.3_eV_of_the_valence_band_top_percent": {"Ag 4d": 55, "F 2p": 41, "Hf 5d": 1, "the rest": 3}, "shares_within_0.3_eV_of_the_conduction_band_bottom_percent": {"Ag 4d": 61, "F 2p": 35, "Hf 5d": 1, "the rest": 3}, "shares_of_the_highest_filled_state_percent": {"Ag 4d": 53, "F 2p": 43, "Hf 5d": 1, "the rest": 3}, "shares_of_the_lowest_empty_state_percent": {"Ag 4d": 63, "F 2p": 31, "Hf 5d": 1, "the rest": 5}}, "structure": {"cell": {"a": 5.635, "b": 5.688, "c": 9.214, "alpha": 87.82, "beta": 88.52, "gamma": 71.94}, "sites": [["Ag", "1a", 0, 0, 0], ["Ag", "2i", 0.1835, 0.1924, 0.6077], ["Hf", "2i", 0.4052, 0.4063, 0.2138], ["F", "1b", 0, 0, 0.5], ["F", "1e", 0.5, 0.5, 0], ["F", "2i", 0.157, 0.2852, 0.1264], ["F", "2i", 0.1591, 0.5097, 0.3899], ["F", "2i", 0.1722, 0.7639, 0.1728], ["F", "2i", 0.31, 0.8965, 0.8573], ["F", "2i", 0.3582, 0.4214, 0.712], ["F", "2i", 0.4966, 0.8599, 0.6184]], "relaxed_in": "r²SCAN", "starting_structure": "a measured one from the Crystallography Open Database"}, "ground_state": {"method": "r²SCAN", "program": "our DFT code", "energy_above_hull_meV_per_atom": 25, "magnetic_order": "antiferromagnetic"}, "notes_on_the_results": {"notes": ["The remaining notes are on the crystal's structure and ground state.", "The crystal's relaxation began in space group C2/m with 19 atoms in the primitive cell, and didn't keep that symmetry.", "Without a U, the gap in r²SCAN of a compound with moments on an open d shell can be several times too narrow."]}, "run_times": {"this_property": ["Our DFT code, r²SCAN single point with density of states (38 atoms, 45 k-points, 396-point k-mesh for the density of states, spin-polarised): 13 min on 16 vCPUs (Intel Xeon)."]}}